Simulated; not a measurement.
{"formula": "V(SO4)2", "space_group": "C2/m", "property": "band gap", "method": {"name": "HSE06, without phonons or spin–orbit coupling", "program": "dft", "known_error": "In our tests on seven magnetic oxides of Ti or V, HSE06's gap was 0.9 to 2.2 eV wider than the measured one."}, "notes": ["The least direct gap is taken within one spin.", "Excitations within a partly filled d shell can absorb light far below this gap.", "Coordinates of k are in the reciprocal axes of the conventional cell.", "The remaining notes are on the crystal's structure and ground state.", "r²SCAN+U+rVV10 can choose the wrong magnetic order, or give one to a crystal that really has none.", "A U can give moments to a compound with one d electron that really has none, as it does the metal SrVO₃, and VO₂, whose ions really pair."], "caution": "The crystal's structure or ground state is in some doubt; see the notes after the results.", "structure": {"cell": {"a": 9.191, "b": 6.614, "c": 4.558, "beta": 99.3}, "sites": [["V", "2a", 0, 0, 0], ["S", "4i", 0.1989, 0, 0.6601], ["O", "4i", 0.1552, 0, 0.3265], ["O", "4i", 0.3542, 0, 0.7375], ["O", "8j", 0.1191, 0.1747, 0.7811]], "relaxed_in": "r²SCAN+U+rVV10 (U = 1 eV on V)", "starting_structure": "a calculated one from the Alexandria database"}, "values": {"band_gap_eV": 3.04, "gap_type": "indirect, but nearly direct", "valence_top_at": "zone-boundary point k = (0, 0, 0.5)", "conduction_bottom_at": "Γ", "least_direct_gap_eV": 3.06, "least_direct_gap_at": "Γ", "sizes_of_the_largest_moments_within_atomic_spheres_μB": {"V": 0.83}}, "ground_state": {"method": "r²SCAN+U+rVV10", "program": "dft", "energy_above_hull_meV_per_atom": 70, "band_gap_eV": 1.65, "magnetic_order": "ferromagnetic", "kind_of_order_is_decided_in_this_method": false}, "notes_on_the_results": {"notes": ["Both edges belong to the majority spin.", "The remaining notes are on the crystal's structure and ground state.", "The crystal lies 70 meV per atom above another structure of this formula, one from the Materials Project in space group Pbca.", "The magnetic order is undecided, since the lowest states are too close to rank with confidence.", "The gap depends on the order: in r²SCAN+U+rVV10 and on the same k-points, another state, with opposed spins and no net moment, has a gap that is 0.22 eV wider."]}, "run_times": {"this_property": ["HSE06 single point with band energies (11 atoms, 60 k-points, bands at 5 k-points, spin-polarised): 31 s on 16 vCPUs (AMD EPYC)."]}}